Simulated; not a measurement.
{"material": "amorphous SiO₂/largely crystalline HfO₂ with an oxide layer of 50% Dy and 50% Nd", "family": "dipole layers between amorphous silica and largely crystalline hafnia", "design": {"dopant": "Dy", "codopant": "Nd", "share": 50}, "added_cations_1e14_per_cm2": {"Dy": 3.63, "Nd": 3.63}, "method": "Learned potentials made this structure. NEP89 quenched the two films, and PET-MAD relaxed them, and then, with every mass set to 25 u, melted the middle of the stack at 5000 K, held it at 3200 K for 4.5 ps, cooled it to 1400 K in 9 ps and then to 100 K, and relaxed it. r²SCAN in our DFT code at 500 eV (PAW, Γ point, dipole correction) then relaxed it for up to 12 steps, towards 0.12 eV/Å. Atoms tagged 0 stayed where the potentials put them, and those tagged 2 moved as one body. The undoped stacks' and crystalline oxides' values were calculated beforehand in our DFT code, with the same PAW files. A threshold shift is the vacuum step of a blank, which is the same stack with a layer of HfO₂, less this stack's. The learned potential is poor for open 4f shells, so it melted Y in place of Dy, and only the DFT relaxation tells the two apart. There Dy is trivalent, with its 4f electrons held in the core, so their levels are left out of the gap. The learned potential is poor for open 4f shells, so it melted La in place of Nd, and only the DFT relaxation tells the two apart. There Nd is trivalent, with its 4f electrons held in the core, so their levels are left out of the gap.", "check_against_measurements": "This method missed its check: for six elements, differences between mean shifts were 0.32 V off, where 0.25 was allowed and predicting no change gives 0.44. That supports a large change's direction, and not its size. The other quantities are unchecked. Measured with Dy alone, in other stacks: about −0.25 V from a 1 nm cap, of which an unknown share reached the interface (Van Elshocht et al., Journal of Vacuum Science and Technology B 27, 209, 2009). No measured shift was compared for Nd.", "limits": "There is no silicon channel, gate metal or fixed charge, and the layer was put at the interface by hand. The potentials have no explicit long-range electrostatics. PET-MAD's energies favour large dipoles more than r²SCAN's do, so it probably exaggerates differences between layers. The slab's free faces can set its gap. The melt's height is fixed by an assumed volume for each oxide, which the added thickness mostly repeats.", "note": "This is one small glass. Its step scatters from glass to glass by 0.6 to 1.2 V, depending on the layer, so only the mean of many is a prediction. A state's shares are as our DFT code divides it among the atoms, and another division would give other shares.", "caution": "Some of these results are doubtful; see the notes after them.", "zero_of_the_shifts": "The blank only adds HfO₂ to HfO₂, which should shift nothing, yet its vacuum step lies 0.26 ± 0.05 V from that of the stack with no layer, for an unknown cause. So the zero of these shifts is unsure by about that much, and those from the blank were mostly more negative than the measured ones.", "threshold_shift_of_all_cells_V": {"mean": -0.592, "standard_error": 0.069, "cells": 128, "mean_from_the_stack_with_no_layer": -0.327}, "r2SCAN": {"vacuum_step_hafnia_less_silica_eV": -0.23, "slab_gap_eV": 3.839, "highest_filled_state_shares": {"O": 0.94, "Si": 0.01, "Hf": 0.03, "Nd": 0.0, "Dy": 0.02}, "lowest_empty_state_shares": {"O": 0.68, "Si": 0.18, "Hf": 0.01, "Nd": 0.11, "Dy": 0.02}, "threshold_shift_V": -0.317, "largest_force_left_eV_per_angstrom": 0.114, "dopants": {"Dy": {"effective_coordination_number": 5.73, "oxygen_bond_angstrom": 2.293, "share_of_its_oxygens_on_Si": 0.39, "share_of_its_oxygens_on_Hf": 0.5}, "Nd": {"effective_coordination_number": 4.98, "oxygen_bond_angstrom": 2.366, "share_of_its_oxygens_on_Si": 0.53, "share_of_its_oxygens_on_Hf": 0.47}}, "Si_O_Si_bridges": 42, "oxygens_on_one_Si": 12, "O_O_bonds": 0}, "structure_from_the_learned_potentials": {"cell_angstrom": [10.5, 10.5, 29.0], "elements": "O O Si Si O O O O O Si O O O Si Si Si O O Si O Si O O Si O Si O Si O O O O O O O Si Si O Si O Si Si Si O O O Si Si O Si O O O O Si O O Si O O O O O O Si O O O O O Si O Hf O O O O Hf Hf Hf O O O O O Hf O Hf O Hf O O O O Hf Hf O O Hf O O O Hf Hf Hf O O O O Hf O O Hf O O Hf Hf O O O O O O O O Hf O Hf O O O O Hf O O O Hf Hf O Hf O O Hf O O O Nd Nd O Dy Dy O O Nd Dy O O O Nd Dy O O O O", "tags": "01011100010100111110101100111011011000000010000101000001101110110101001122121222111121212111222212121112122211222112112212211112111212212221121211111111111111111111", "positions_angstrom": [[4.548, 9.423, 6.08], [9.834, 3.509, 9.143], [1.286, 8.733, 8.689], [0.518, 2.484, 9.564], [7.313, 3.081, 16.259], [3.976, 2.392, 10.66], [8.358, 1.677, 8.25], [8.595, 7.397, 7.544], [8.01, 4.345, 7.355], [4.909, 5.432, 9.768], [7.079, 8.586, 5.59], [0.079, 1.342, 10.634], [4.397, 6.359, 8.467], [4.321, 5.8, 6.97], [8.293, 4.865, 13.721], [2.69, 1.517, 13.201], [8.856, 8.788, 9.732], [1.605, 4.538, 15.948], [2.76, 5.559, 15.387], [0.946, 1.65, 8.232], [9.339, 7.42, 8.954], [2.76, 8.645, 8.002], [5.979, 1.39, 9.493], [8.044, 2.211, 15.051], [8.089, 6.135, 5.364], [7.242, 4.876, 6.011], [9.626, 5.671, 14.261], [4.792, 2.473, 9.288], [1.786, 0.392, 12.35], [6.336, 0.711, 5.108], [6.178, 6.124, 10.546], [3.685, 5.03, 10.821], [6.229, 2.314, 7.148], [8.151, 4.988, 12.07], [2.303, 6.239, 13.968], [0.662, 1.818, 6.621], [0.393, 9.435, 6.014], [3.767, 2.085, 8.082], [6.037, 2.273, 5.55], [2.039, 2.406, 6.046], [8.977, 3.139, 7.819], [6.831, 1.205, 8.148], [0.695, 10.476, 11.238], [0.237, 0.528, 5.715], [6.647, 10.227, 7.527], [4.456, 2.57, 5.409], [3.451, 2.866, 6.665], [8.517, 9.061, 11.318], [1.895, 8.942, 5.572], [2.96, 3.57, 11.105], [9.952, 2.892, 6.536], [6.951, 3.549, 5.038], [3.434, 4.455, 6.947], [9.718, 8.455, 5.421], [8.378, 7.651, 5.956], [5.381, 3.994, 9.16], [1.642, 3.474, 10.172], [3.227, 8.516, 6.428], [7.357, 10.001, 11.799], [2.106, 1.633, 14.669], [4.15, 0.852, 13.335], [3.613, 6.975, 6.1], [8.764, 6.169, 9.811], [6.712, 1.501, 14.433], [6.135, 9.835, 6.03], [8.752, 5.477, 18.444], [0.512, 7.299, 8.866], [10.026, 9.514, 11.908], [0.296, 9.447, 7.627], [5.799, 5.492, 6.404], [7.737, 6.174, 11.074], [1.401, 9.53, 10.1], [1.516, 0.205, 22.432], [5.35, 8.959, 21.953], [9.231, 7.216, 20.144], [0.147, 0.209, 23.905], [1.327, 7.204, 20.304], [9.352, 1.954, 23.532], [1.515, 7.205, 22.431], [9.352, 8.953, 23.535], [6.534, 3.782, 20.092], [8.427, 7.404, 16.672], [3.98, 7.249, 19.97], [1.308, 2.218, 18.265], [5.396, 7.208, 23.911], [7.755, 7.318, 18.652], [8.207, 0.204, 23.96], [5.205, 5.544, 19.774], [2.627, 1.955, 22.148], [10.22, 5.424, 19.919], [3.963, 3.782, 20.226], [3.684, 5.433, 18.305], [0.148, 7.208, 23.905], [8.207, 3.705, 23.959], [4.1, 8.954, 23.536], [6.764, 7.205, 22.437], [9.26, 3.625, 20.0], [0.1, 5.461, 21.948], [2.734, 0.529, 18.058], [7.875, 1.955, 22.149], [0.612, 8.043, 17.944], [8.871, 9.309, 18.718], [8.033, 3.435, 18.256], [1.515, 3.705, 22.431], [4.88, 9.07, 19.852], [8.207, 7.204, 23.962], [5.396, 0.207, 23.91], [7.876, 5.456, 22.148], [3.225, 9.024, 18.317], [5.145, 2.11, 19.836], [7.878, 8.954, 22.149], [5.396, 3.707, 23.911], [4.099, 5.454, 23.537], [1.07, 5.417, 18.404], [1.242, 3.705, 20.358], [4.1, 1.954, 23.538], [7.348, 0.124, 18.277], [6.516, 7.148, 20.354], [0.101, 8.959, 21.948], [5.349, 5.46, 21.954], [6.345, 1.953, 18.205], [0.147, 3.706, 23.903], [2.955, 3.706, 23.959], [3.8, 2.431, 18.073], [4.226, 4.839, 15.42], [10.497, 2.013, 19.822], [8.913, 1.542, 18.635], [6.765, 0.204, 22.438], [3.902, 0.429, 19.82], [5.027, 8.623, 14.597], [9.336, 1.269, 15.341], [2.955, 0.205, 23.96], [2.483, 7.129, 18.464], [0.1, 1.96, 21.946], [2.629, 8.955, 22.145], [0.913, 0.147, 20.114], [9.352, 5.455, 23.533], [6.764, 3.705, 22.437], [5.349, 1.96, 21.953], [2.546, 3.88, 18.791], [1.168, 0.056, 16.797], [2.954, 7.205, 23.958], [0.029, 8.757, 19.765], [2.627, 5.455, 22.147], [8.605, 3.3, 13.964], [9.646, 3.674, 16.994], [4.977, 2.491, 15.921], [0.459, 7.097, 13.1], [2.877, 6.962, 16.349], [9.682, 9.398, 16.361], [5.982, 10.238, 13.494], [7.609, 10.196, 16.437], [0.465, 8.457, 14.762], [5.857, 6.738, 15.806], [10.096, 5.744, 16.582], [6.426, 0.232, 20.285], [3.943, 0.414, 16.488], [8.188, 7.54, 11.908], [2.82, 9.251, 15.303], [0.599, 2.299, 16.071], [6.187, 8.853, 18.36], [2.601, 3.064, 12.593], [6.272, 5.928, 18.061], [6.987, 5.462, 14.4]]}, "structure_after_r2SCAN": {"cell_angstrom": [10.5, 10.5, 29.0], "elements": "O O Si Si O O O O O Si O O O Si Si Si O O Si O Si O O Si O Si O Si O O O O O O O Si Si O Si O Si Si Si O O O Si Si O Si O O O O Si O O Si O O O O O O Si O O O O O Si O Hf O O O O Hf Hf Hf O O O O O Hf O Hf O Hf O O O O Hf Hf O O Hf O O O Hf Hf Hf O O O O Hf O O Hf O O Hf Hf O O O O O O O O Hf O Hf O O O O Hf O O O Hf Hf O Hf O O Hf O O O Nd Nd O Dy Dy O O Nd Dy O O O Nd Dy O O O O", "tags": "01011100010100111110101100111011011000000010000101000001101110110101001122121222111121212111222212121112122211222112112212211112111212212221121211111111111111111111", "positions_angstrom": [[4.548, 9.423, 6.08], [9.836, 3.503, 9.138], [1.286, 8.733, 8.689], [0.498, 2.459, 9.578], [6.801, 3.229, 16.099], [3.975, 2.354, 10.657], [8.358, 1.677, 8.25], [8.595, 7.397, 7.544], [8.01, 4.345, 7.355], [4.886, 5.41, 9.764], [7.079, 8.586, 5.59], [0.001, 1.301, 10.605], [4.397, 6.359, 8.467], [4.321, 5.8, 6.97], [8.02, 4.821, 13.556], [2.54, 1.457, 13.279], [8.749, 8.751, 9.779], [1.187, 4.42, 15.927], [2.307, 5.416, 15.27], [0.946, 1.65, 8.232], [9.324, 7.428, 8.968], [2.76, 8.645, 8.002], [5.981, 1.383, 9.486], [7.578, 2.289, 14.972], [8.089, 6.135, 5.364], [7.242, 4.876, 6.011], [9.287, 5.648, 14.181], [4.79, 2.46, 9.298], [1.652, 0.368, 12.384], [6.336, 0.711, 5.108], [6.159, 6.129, 10.498], [3.674, 4.981, 10.811], [6.229, 2.314, 7.148], [8.103, 4.842, 11.903], [1.887, 5.978, 13.802], [0.662, 1.818, 6.621], [0.393, 9.435, 6.014], [3.767, 2.085, 8.082], [6.037, 2.273, 5.55], [2.039, 2.406, 6.046], [8.977, 3.139, 7.819], [6.831, 1.205, 8.148], [0.61, 10.442, 11.236], [0.237, 0.528, 5.715], [6.647, 10.227, 7.527], [4.456, 2.57, 5.409], [3.451, 2.866, 6.665], [8.414, 8.988, 11.396], [1.895, 8.942, 5.572], [2.962, 3.516, 11.135], [9.952, 2.892, 6.536], [6.951, 3.549, 5.038], [3.434, 4.455, 6.947], [9.718, 8.455, 5.421], [8.378, 7.651, 5.956], [5.372, 3.98, 9.146], [1.63, 3.415, 10.214], [3.227, 8.516, 6.428], [7.257, 9.796, 12.082], [1.859, 1.789, 14.674], [3.918, 0.695, 13.604], [3.613, 6.975, 6.1], [8.762, 6.129, 9.748], [6.263, 1.641, 14.295], [6.135, 9.835, 6.03], [8.183, 5.445, 18.258], [0.512, 7.299, 8.866], [9.952, 9.462, 11.891], [0.296, 9.447, 7.627], [5.799, 5.492, 6.404], [7.72, 6.094, 10.994], [1.361, 9.527, 10.099], [0.962, 0.192, 22.205], [4.797, 8.946, 21.726], [8.668, 7.215, 19.907], [-0.407, 0.196, 23.678], [0.768, 7.225, 20.091], [8.799, 1.942, 23.306], [0.961, 7.192, 22.204], [8.799, 8.94, 23.308], [5.986, 3.744, 19.834], [7.941, 7.342, 16.455], [3.427, 7.239, 19.785], [0.769, 2.167, 18.082], [4.842, 7.195, 23.684], [7.21, 7.296, 18.41], [7.654, 0.192, 23.734], [4.649, 5.523, 19.561], [2.074, 1.942, 21.922], [9.644, 5.393, 19.724], [3.413, 3.732, 20.009], [3.133, 5.415, 18.146], [-0.406, 7.195, 23.679], [7.653, 3.693, 23.732], [3.546, 8.941, 23.309], [6.21, 7.192, 22.21], [8.7, 3.594, 19.826], [-0.454, 5.448, 21.721], [2.217, 0.507, 17.872], [7.322, 1.942, 21.922], [0.062, 8.038, 17.725], [8.319, 9.307, 18.418], [7.477, 3.408, 18.086], [0.961, 3.692, 22.205], [4.362, 9.033, 19.632], [7.653, 7.191, 23.735], [4.842, 0.194, 23.683], [7.322, 5.443, 21.921], [2.687, 8.97, 18.048], [4.601, 2.071, 19.59], [7.324, 8.942, 21.922], [4.842, 3.694, 23.684], [3.546, 5.442, 23.31], [0.52, 5.427, 18.245], [0.682, 3.686, 20.132], [3.547, 1.941, 23.311], [6.761, 0.064, 17.939], [5.956, 7.151, 20.123], [-0.453, 8.946, 21.722], [4.796, 5.447, 21.727], [5.782, 1.888, 17.914], [-0.407, 3.694, 23.677], [2.401, 3.693, 23.732], [3.257, 2.401, 17.864], [3.791, 4.719, 15.319], [9.926, 1.985, 19.6], [8.322, 1.489, 18.446], [6.211, 0.191, 22.211], [3.357, 0.379, 19.632], [4.612, 8.397, 14.63], [8.776, 1.24, 15.349], [2.402, 0.192, 23.733], [1.94, 7.1, 18.301], [-0.454, 1.947, 21.72], [2.075, 8.942, 21.918], [0.35, 0.123, 19.894], [8.798, 5.442, 23.307], [6.21, 3.693, 22.21], [4.795, 1.948, 21.726], [1.991, 3.849, 18.566], [0.692, 0.044, 16.58], [2.401, 7.192, 23.732], [-0.546, 8.746, 19.545], [2.074, 5.442, 21.92], [8.339, 3.28, 13.92], [9.173, 3.633, 16.89], [4.441, 2.379, 15.716], [0.12, 7.042, 13.049], [2.361, 6.845, 16.18], [9.279, 9.339, 16.177], [5.888, 10.052, 13.934], [6.949, 10.052, 16.032], [0.144, 8.431, 14.673], [5.438, 6.476, 15.562], [9.613, 5.704, 16.459], [5.901, 0.205, 20.004], [3.55, 0.317, 16.426], [8.225, 7.403, 11.889], [2.494, 9.083, 15.327], [0.114, 2.259, 15.912], [5.647, 8.819, 18.118], [2.628, 2.985, 12.61], [5.713, 5.92, 17.844], [6.642, 5.444, 14.015]]}, "notes_on_the_results": {"known_limit": "Where our DFT code holds a lanthanide's 4f shell in the core, it uses pslibrary's PAW files with an added f projector. That projector was set by agreement with VASP, so a repeat in VASP isn't wholly independent. "}, "run_times": ["melt and quench of 2 cells with the learned potential PET-MAD, 64 runs (164 atoms): 3,372 to 6,911 s each on 4 vCPUs (AMD EPYC).", "r²SCAN relaxation in our DFT code, 128 runs (164 atoms): 130 to 1,704 s each on 16 vCPUs (AMD EPYC, Intel Xeon).", "HSE06 single point in our DFT code, 4 runs (164 atoms): 450 to 790 s each on 16 vCPUs (AMD EPYC)."]}